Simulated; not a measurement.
{"formula": "AgZn2AlTe4", "space_group": "I-42m", "property": "quasiparticle band gap", "method": {"name": "G₀W₀ from r²SCAN with the DFT code's correction for the incomplete basis, without phonons or spin–orbit coupling, but for the values that name the coupling", "program": "The DFT code, with the basis correction from", "known_error": "In our tests on 29 compounds of Ag, G₀W₀ from r²SCAN with the basis correction and the self-energy's diagonal alone missed 16 measured band gaps by 0.2 eV on average (by 7% in the median) and by 0.4 at worst, and was too wide in 4 and too narrow in 12. It lay from 0.27 eV below to 0.70 eV above the 13 measured optical gaps, which excitons can lower, and differed from them by 9% in the median. Spin–orbit coupling was included in those tests."}, "notes": ["For the gap with spin–orbit coupling, each band edge is moved as the coupling moves it in r²SCAN."], "structure": {"cell": {"a": 6.202, "c": 12.129}, "sites": [["Ag", "2a", 0, 0, 0], ["Zn", "4d", 0, 0.5, 0.25], ["Al", "2b", 0, 0, 0.5], ["Te", "8i", 0.2406, 0.2406, 0.3719]], "relaxed_in": "r²SCAN+rVV10", "starting_structure": "a calculated one, made by putting other elements into a structure from the Materials Project or the Crystallography Open Database and relaxing it with the learned potential PET-OMat"}, "values": {"band_gap_eV": 2.41, "gap_type": "direct", "valence_top_at": "Γ", "conduction_bottom_at": "Γ", "least_direct_gap_eV": 2.41, "numerical_error_eV": 0.25, "quasiparticle_weight_at_valence_top": 0.78, "quasiparticle_weight_at_conduction_bottom": 0.8, "gap_between_the_same_states_in_r²SCAN_eV": 1.64, "gap_between_the_same_states_with_bare_exchange_eV": 7.6, "band_gap_with_spin_orbit_eV": 2.2, "least_direct_gap_with_spin_orbit_eV": 2.2}, "ground_state": {"method": "r²SCAN+rVV10", "program": "dft", "energy_above_hull_meV_per_atom": 5, "band_gap_eV": 1.62, "band_gap_with_spin_orbit_eV": 1.4, "magnetic_order": "none"}, "notes_on_the_results": {"notes": ["G₀W₀ starts from r²SCAN without rVV10, whose gap on this structure is 1.64 eV.", "On 32 k-points, with the screening and the empty bands cut off at 100 eV, G₀W₀'s gap is an unconverged 2.26 eV between the final edge states. Extrapolating the mesh, from 16 and 32 points, changes that by +0.05 eV. The DFT code's own correction for the incomplete basis, taken from two further runs on that finer mesh, one without it and one with it and with the program's own choice of bands and screening cutoff, changes it by +0.10 eV. The numerical error is about ±0.25 eV, mostly from the basis. The basis's share of that error isn't measured for this crystal, but is taken as 40% of the correction, and at least 0.25 eV.", "The compact d levels of Ag and Zn converge very slowly with the basis in GW, so where they form a band edge, the gap rests on the DFT code's correction for that basis, and may be off by a few tenths of an eV. Its accuracy isn't established for Zn, where the error may be larger.", "As is usual, this G₀W₀ takes only the self-energy's diagonal, and linearises the quasiparticle equation. The weights Z are from the runs without the basis correction.", "The DFT code gives the quasiparticle levels and their correction for the basis, and our own scripts extrapolate them in k-points and interpolate them onto a denser mesh of k-points."]}, "run_times": {"this_property": ["G₀W₀@r²SCAN quasiparticle energies with their ground state, 2 runs (8 atoms, 585 bands, 100 eV screening cutoff): 47 s (16 k-points) and 50 s (32 k-points) on 4 vCPUs.", "r²SCAN+rVV10 single point with band energies (8 atoms, 36 k-points, bands at 6 k-points): 5 s on 4 vCPUs (Intel Xeon 6975P-C).", "G₀W₀@r²SCAN quasiparticle energies without the basis correction, with their ground state (8 atoms, 32 k-points, 585 bands, 100 eV screening cutoff): 78 s on 4 vCPUs (Intel Xeon).", "G₀W₀@r²SCAN quasiparticle energies with the basis correction, with their ground state (8 atoms, 32 k-points, 359 bands, 100 eV screening cutoff): 69 s on 4 vCPUs (Intel Xeon).", "r²SCAN single point, 2 runs (8 atoms): 8 s (36 k-points) and 14 s (200 k-points) on 4 vCPUs (Intel Xeon 6975P-C).", "r²SCAN single point with band energies, 2 runs (8 atoms, 36 k-points): 8 s (bands at 13 k-points) and 22 s (bands at 49 k-points) on 4 vCPUs.", "r²SCAN+SOC single point with band energies (8 atoms, 36 k-points, with a search for the band edges over many further k-points): 22 s on 16 vCPUs (AMD EPYC).", "Together these used 26 vCPU-minutes."]}}